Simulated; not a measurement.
{"formula": "LaNi3Rh2", "space_group": "Cmmm", "property": "optical response and colour of a metal", "method": {"name": "r²SCAN", "program": "dft", "known_error": "In our tests on 21 metals, its reflectance near 633 nm missed the measured one by 4 percentage points in the median, but by 19 to 28 in copper, TiN and AuAl₂, and in an earlier test by 38 in VN."}, "notes": ["The spectrum is that of independent particles, without local fields or spin–orbit coupling. The free electrons' damping isn't calculated, but taken as 0.1 eV. The transitions between bands are smeared by 0.1 eV, and their lifetimes, which would smooth peaks and dips, are left out.", "A reflectance is a flat surface's at normal incidence, and the colour is that of its mirror reflection in daylight. They and ε are means over polarisations. The film is free-standing and has that mean ε, and the sunlight is AM1.5G. The sphere is far smaller than the wavelength, and a value for a range is a mean over photon energy.", "r²SCAN misplaces the f levels of La, so the transitions from or to them are unreliable.", "The lowest plasmon is taken as the first energy at which ε₁ rises through zero with an ε₂ under 2, or under 5 if that zero is sharp. The strongest peak of energy loss can lie far higher. Over 8 eV ε₁ often grazes zero, so the plasmon can be many eV wide, and another zero could have counted. Its energy hasn't been tested against measurement."], "caution": "The crystal's structure or ground state is in some doubt; see the notes after the results.", "structure": {"cell": {"a": 5.307, "b": 8.652, "c": 3.985}, "sites": [["La", "2a", 0, 0, 0], ["Ni", "2c", 0.5, 0, 0.5], ["Ni", "4i", 0, 0.3448, 0], ["Rh", "4f", 0.25, 0.25, 0.5]], "relaxed_in": "r²SCAN", "starting_structure": "a calculated one from the Materials Project"}, "values": {"unscreened_plasma_energy_of_free_electrons_eV": 4.25, "least_unscreened_plasma_energy_over_polarisations_eV": 4.03, "polarisation_of_plasmon_and_onset": "none, as they are those of the mean ε", "lowest_plasmon_eV": 9.73, "interband_onset_eV": null, "reflectance_percent": {"450 nm": 60, "550 nm": 66, "633 nm": 68, "650 nm": 68}, "permittivity_at_633_nm": {"ε1": -13, "ε2": 26}, "interband_ε2": {"0.5 eV": 85, "0.75 eV": 61, "1 eV": 53, "1.25 eV": 44, "1.5 eV": 36, "2 eV": 25, "3 eV": 13, "5 eV": 6.5}, "plasmonic_quality_−ε1/ε2_at_633_nm": 0.48, "colour_CIELAB": {"L*": 85, "a*": 0, "b*": 5, "C*": 5}, "sunlight_absorbed_by_an_opaque_piece_percent": 33, "daylight_through_a_10_nm_film_percent": 20, "width_of_hyperbolic_range_eV": 0.0, "absorption_of_a_small_sphere_in_water_um2_per_um3": {"400 to 700 nm": 15, "700 to 1350 nm": 3.5}, "mean_interband_ε2_from_800_to_2500_nm": 54}, "ground_state": {"method": "r²SCAN", "program": "dft", "energy_above_hull_meV_per_atom": 36, "magnetic_order": "none", "kind_of_order_is_decided_in_this_method": false}, "notes_on_the_results": {"notes": ["The free electrons' plasma energy is 4.25 eV (4.4 along a, 4.0 along b and 4.3 along c). With the transitions between bands, the lowest plasmon lies at 9.73 eV, where the mean ε₁ rises through zero and ε₂, with the free electrons' part, is 1.4.", "The mean ε₂ of the transitions between bands is already over 1 at 0.3 eV, the lowest energy that is looked at, so no onset is given. A clear window, in which it stays under 1 just above the plasmon, is looked for only where the plasmon lies under 5 eV.", "At 633 nm, depending on the polarisation, it reflects 68% along a, 64% along b and 71% along c, a contrast of 7 points.", "The absorption of a small sphere of it in water has no strong, clear peak between 0.5 and 5 eV, but rises to 82 μm² per μm³ by 5 eV. The sphere's plasmon needs ε₁ near −3.5 and a small ε₂.", "The remaining notes are on the crystal's structure and ground state.", "The magnetic order is undecided, since the lowest states are too close to rank with confidence."]}, "run_times": {"this_property": ["r²SCAN single point with independent-particle optics (6 atoms, 672 k-points, 336-point k-mesh for the optics, 117 bands, k·p interpolation between the k-points): 1.8 min on 4 vCPUs (AMD EPYC)."]}}